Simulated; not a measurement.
{"formula": "Sr4IrBi", "space_group": "C2/c", "property": "magnetic moments under pressure", "method": {"name": "r²SCAN, from cells of slightly less and more volume with the shape and atoms relaxed, at 0 K", "program": "dft", "known_error": "In our tests of r²SCAN on three strongly magnetic metals, the net moment's fall with pressure was within 12% of the measured one in two of them, but three times too small in YFe₂, and in 29 crystals whose d ln m/d ln V was 1 or more, another meta-GGA found no magnetic order in half, and typically differed by a factor of two in the rest."}, "notes": ["The values leave out spin–orbit coupling.", "The remaining notes are on the crystal's structure and ground state.", "r²SCAN can give a metal moments that are too large, or that the real one lacks, and can choose the wrong order."], "caution": "Some of these results are doubtful; see the notes after them.", "values": {"log_moment_slope_with_log_volume": null, "hydrostatic_bulk_modulus_GPa": null}, "structure": {"cell": {"a": 9.955, "b": 14.72, "c": 6.863, "beta": 119.2}, "sites": [["Sr", "8f", 0.1133, 0.167, 0.0777], ["Sr", "8f", 0.2225, 0.4391, 0.3101], ["Ir", "4e", 0, 0.9996, 0.25], ["Bi", "4e", 0, 0.6335, 0.25]], "relaxed_in": "r²SCAN", "starting_structure": "a calculated one from the Alexandria database"}, "ground_state": {"method": "r²SCAN", "program": "dft", "energy_above_hull_meV_per_atom": 82, "magnetic_order": "ferromagnetic", "kind_of_order_is_decided_in_this_method": false}, "notes_on_the_results": {"notes": ["The moments end in another state, even with no strain, so the numbers that follow may be far off, and don't count as results. With 2% less and more volume (steps of 0.02 in ln V), and the shape and atoms relaxed, in the same magnetic order, the pressure changes by +0.48 and −0.45 GPa, which is a bulk modulus of 23.4 GPa. Each 1% of volume changes a by 0.41%, b by 0.35% and c by 0.49%, and the angles too. The integral of the spin density's size, which is 0.15 μB per atom, changes by +1.25% when squeezed and by −1.46% when stretched, but some spins turn over, so no slope is given.", "Its elastic constants didn't settle whether the structure is mechanically stable, and these results are for it with its symmetry kept.", "The remaining notes are on the crystal's structure and ground state.", "The magnetic order is undecided, since no order with opposed spins was tried."]}, "run_times": {"this_property": ["r²SCAN relaxation in a fixed cell, 10 runs (12 atoms, 224 k-points, spin-polarised): from 2.1 min (2 steps) to 4.7 min (3 steps) on 16 vCPUs (Intel Xeon), summing to 33 min."]}}